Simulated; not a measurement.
{"formula": "Y6Te5Se", "space_group": "C2/m", "property": "plasma frequency and Fermi velocity", "method": {"name": "r²SCAN+rVV10", "program": "The DFT code and BoltzTraP2 26.3.1", "known_error": "In our tests on 28 metals, its plasma frequencies missed the measured ones by 13% in the median and were mostly too high, most of all in the magnets Fe and FeSn, at 1.7 and 2.6 times the measured."}, "notes": ["BoltzTraP2 interpolated the bands from 464 irreducible k-points. The sums over the Fermi surface are at 300 K, without spin–orbit coupling. The plasma frequency is Drude's, unscreened. All electrons are taken to have one mean free path λ, which isn't calculated. Correlations that make electrons heavier are left out."], "values": {"plasma_frequency_eV": 1.82, "rms_fermi_velocity_1e5_m_per_s": 3.54, "resistivity_times_mean_free_path_1e-16_ohm_m2": 57.3, "lowest_plasma_frequency_eV": 1.65, "highest_plasma_frequency_eV": 2.06, "resistivity_times_mean_free_path_along_best_axis_1e-16_ohm_m2": 46.1, "resistivity_times_mean_free_path_along_worst_axis_1e-16_ohm_m2": 69.6}, "structure": {"cell": {"a": 7.468, "b": 12.916, "c": 7.431, "beta": 109.28}, "sites": [["Y", "4i", 0.2786, 0, 0.737], ["Y", "8j", 0.2252, 0.3485, 0.7272], ["Te", "2a", 0, 0, 0], ["Te", "4g", 0, 0.3233, 0], ["Te", "4h", 0, 0.1641, 0.5], ["Se", "2d", 0, 0.5, 0.5]], "relaxed_in": "r²SCAN+rVV10", "starting_structure": "a calculated one from the Alexandria database"}, "ground_state": {"method": "r²SCAN+rVV10", "program": "dft", "energy_above_hull_meV_per_atom": 31, "magnetic_order": "none"}, "notes_on_the_results": {"notes": ["The plasma frequency is 2.06 eV at 3° from a, 1.72 at 3° from the normal to the ab plane and 1.65 along b, with a root mean square of 1.82. On their own k-mesh, these sums have 0.29 states per eV and atom at the Fermi level.", "The resistivity times λ is 46.1 × 10⁻¹⁶ Ω m² at 7° from the normal to the bc plane, 61.4 at 7° from c and 69.6 along b, with a harmonic mean of 57.3."]}, "run_times": {"this_property": ["r²SCAN+rVV10 single point with band energies, 5 runs (12 atoms, 135 k-points): from 16 s (bands at 77 k-points) to 36 s (bands at 464 k-points) on 16 vCPUs (AMD EPYC), summing to 2.4 min.", "BoltzTraP2, band interpolation and Boltzmann transport, 3 runs (12 atoms, 6 bands): from 3 s (77 irreducible k-points) to 3 s (464 irreducible k-points) on 4 vCPUs (AMD EPYC), summing to 9 s.", "Together these used 39 vCPU-minutes."]}}